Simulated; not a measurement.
{"material": "amorphous In₄₉Sn₂₈Si₂₃ oxide", "family": "amorphous oxide semiconductors", "design": {"base": "In", "second": "Sn", "second_percent": 28, "third": "Si", "third_percent": 23, "fourth": null, "fourth_percent": 0}, "nominal_atomic_percent": {"In": 17.79, "O": 63.7, "Si": 8.35, "Sn": 10.16}, "method": "One cell of this glass, which learned potentials quenched from the melt and DFT then relaxed. One cell's values scatter about the glass's. Springs kept the hot anions from pairing. So fast a quench leaves more disorder than a real glass has, and the composition may really crystallise or unmix. VASP then calculated the cells in r²SCAN+rVV10 at one k-point, without spin. A cell counts as relaxed if no force is over 0.15 eV/Å. A learned potential proposes how the ions follow a strain or a field, and directions in which it slides are pinned. That can leave one cell's modulus a fifth too high. The moduli are Voigt's averages, an upper bound. Neighbours are counted within 1.32 times the cation's usual distance to its three nearest anions, and their means are over the cations. The mean bond length averages each kind of bond's median. The formation energy is from the elements' crystals and molecules, whose runs had their own cutoff and k-meshes, with no correction. The electrons' responses are plain r²SCAN's. The spectrum is of independent electrons on a finer mesh, with the empty bands raised by HSE06's shift. Tauc's line is fitted where α is 30,000 to 200,000 per cm, and no gap is given where it ends well below the cells' lowest transitions. The index is at 633 nm, from ε∞ in a finite field, with that spectrum's dispersion.", "check_against_measurements": {"summary": "Against measurements on dense films and bulk glasses of oxides and oxynitrides, this method's mean error, and its root-mean-square error in a change, were: density 1% low and 5% (45 cases); Young's modulus 18% low and 21% (29 cases); index 1% high and 3% (34 cases); dielectric constant κ 3% low and 37% (76 cases); Tauc gap 13% low and 23% (31 cases, and 1 with no value). Over amorphous materials of all sorts, they were 1% high and 2% for 50 bond lengths, and 1% high and 13% for 53 coordination numbers. No formation energy or thermal conductivity was compared.", "properties": {"density": {"bar": "met", "least_change_taken_as_resolved": "12%"}, "Young's modulus": {"bar": "missed, with an error in a change of 21% (23% among films), against a bar of 11% and 64% for predicting no change", "least_change_taken_as_resolved": "26%"}, "refractive index": {"bar": "missed, with an error in a change of 4.1% among films, against a bar of 3.5% and 19% for predicting no change", "least_change_taken_as_resolved": "7%"}, "dielectric constant κ": {"bar": "missed, with an error in a change of 37% (45% among films), against a bar of 15% and 90% for predicting no change", "least_change_taken_as_resolved": "57%"}, "mean bond length": {"bar": "missed, with an error in a change of 2.7% among films, against a bar of 2% and 22% for predicting no change", "least_change_taken_as_resolved": "4%"}, "mean coordination number": {"bar": "missed, with an error in a change of 13% (15% among films), against a bar of 10% and 69% for predicting no change", "least_change_taken_as_resolved": "17%"}}}, "atoms_in_the_cell": {"In": 18, "O": 63, "Si": 8, "Sn": 10}, "density_g_per_cm3": 5.763, "youngs_modulus_gpa": 105.947, "mean_coordination": 5.389, "mean_bond_length_angstrom": 2.043, "formation_energy_ev_per_atom": -2.054, "bulk_modulus_gpa": 89.447, "shear_modulus_gpa": 40.668, "failures": [], "structure_from_the_learned_potential": {"cubic_cell_side_angstrom": 10.904, "positions_angstrom": {"In": [[10.448, 1.611, 0.455], [4.33, 3.979, 9.861], [2.237, 6.003, 4.141], [9.488, 4.1, 9.639], [1.55, 2.283, 8.281], [2.703, 3.064, 5.295], [3.37, 0.178, 9.771], [7.194, 6.504, 4.936], [9.862, 7.099, 2.686], [4.033, 7.491, 10.424], [4.222, 3.395, 2.297], [0.113, 0.712, 4.02], [5.71, 0.246, 2.493], [6.489, 9.627, 5.286], [0.806, 8.894, 0.842], [6.571, 5.953, 1.372], [1.529, 5.532, 0.006], [9.716, 9.318, 6.134]], "O": [[9.971, 5.225, 6.009], [2.626, 1.373, 6.624], [4.621, 2.79, 4.349], [4.284, 9.655, 2.656], [4.077, 7.248, 7.184], [0.658, 10.534, 5.797], [5.494, 0.231, 9.709], [0.531, 8.675, 9.401], [1.831, 3.912, 7.101], [6.659, 1.296, 0.931], [9.049, 0.805, 2.115], [8.779, 2.895, 0.315], [3.025, 7.624, 3.375], [0.457, 5.649, 3.02], [7.916, 8.259, 5.7], [6.957, 1.842, 3.679], [9.439, 9.02, 1.983], [4.036, 1.353, 1.866], [0.413, 2.867, 4.556], [7.183, 9.864, 3.038], [6.275, 3.973, 1.922], [5.563, 7.839, 4.276], [6.275, 2.16, 6.382], [5.656, 5.831, 10.336], [0.865, 1.637, 2.155], [5.323, 0.302, 4.739], [9.32, 3.567, 3.085], [7.924, 6.348, 2.897], [2.999, 5.741, 9.29], [4.699, 4.282, 7.79], [9.341, 10.417, 4.318], [3.45, 4.519, 0.758], [2.448, 3.934, 3.294], [5.479, 9.414, 7.204], [0.1, 5.49, 9.23], [1.469, 6.475, 6.108], [7.435, 4.399, 5.25], [0.965, 9.891, 2.714], [2.456, 0.634, 4.305], [7.723, 10.685, 6.997], [10.226, 7.517, 7.317], [2.51, 10.237, 0.498], [9.995, 10.505, 8.006], [3.076, 2.245, 9.674], [3.081, 9.607, 6.29], [7.852, 0.737, 9.486], [5.096, 7.372, 1.651], [3.604, 5.049, 5.389], [3.476, 9.109, 8.933], [1.523, 0.174, 8.702], [8.274, 8.35, 8.924], [0.393, 3.825, 0.607], [10.442, 2.228, 9.043], [6.888, 5.997, 7.241], [10.554, 7.093, 0.56], [8.255, 3.36, 7.997], [2.305, 7.369, 0.572], [8.426, 5.929, 10.019], [9.402, 1.823, 5.944], [10.394, 7.582, 4.768], [5.898, 8.373, 9.747], [6.13, 2.889, 9.738], [10.622, 10.63, 10.653]], "Si": [[8.751, 10.215, 2.799], [2.24, 10.9, 5.831], [4.508, 8.058, 3.025], [10.756, 6.627, 6.054], [6.519, 1.438, 10.216], [5.82, 1.852, 4.877], [0.22, 10.252, 9.146], [3.957, 8.814, 7.412]], "Sn": [[6.895, 6.783, 9.037], [3.053, 5.544, 7.26], [2.612, 0.016, 2.361], [8.876, 1.361, 7.784], [0.551, 3.657, 2.615], [6.54, 3.991, 7.114], [10.017, 7.244, 9.418], [6.85, 9.869, 8.658], [7.825, 2.641, 2.054], [9.377, 3.6, 5.133]]}}, "structure_relaxed_by_dft": {"cubic_cell_side_angstrom": 10.894, "positions_angstrom": {"In": [[10.43, 1.6, 0.451], [4.326, 3.982, 9.847], [2.223, 5.999, 4.137], [9.485, 4.094, 9.638], [1.549, 2.283, 8.273], [2.7, 3.052, 5.285], [3.374, 0.181, 9.76], [7.175, 6.494, 4.94], [9.847, 7.09, 2.683], [4.024, 7.488, 10.42], [4.218, 3.405, 2.296], [0.114, 0.708, 4.018], [5.696, 0.254, 2.5], [6.478, 9.616, 5.28], [0.803, 8.886, 0.843], [6.571, 5.952, 1.361], [1.529, 5.525, 0.005], [9.696, 9.305, 6.131]], "O": [[9.981, 5.204, 6.005], [2.634, 1.366, 6.63], [4.624, 2.794, 4.349], [4.272, 9.649, 2.647], [4.1, 7.233, 7.183], [0.66, 10.513, 5.796], [5.491, 0.249, 9.682], [0.54, 8.655, 9.382], [1.828, 3.907, 7.086], [6.633, 1.312, 0.93], [9.039, 0.808, 2.112], [8.76, 2.891, 0.308], [3.004, 7.624, 3.375], [0.445, 5.639, 3.012], [7.899, 8.243, 5.71], [6.964, 1.846, 3.688], [9.432, 9.008, 1.983], [4.024, 1.361, 1.865], [0.413, 2.86, 4.546], [7.17, 9.86, 3.037], [6.267, 3.98, 1.924], [5.551, 7.832, 4.272], [6.275, 2.148, 6.393], [5.648, 5.826, 10.322], [0.87, 1.629, 2.137], [5.313, 0.304, 4.739], [9.309, 3.569, 3.072], [7.905, 6.35, 2.9], [2.99, 5.746, 9.275], [4.694, 4.277, 7.773], [9.328, 10.408, 4.318], [3.441, 4.518, 0.753], [2.442, 3.931, 3.285], [5.482, 9.406, 7.202], [0.101, 5.48, 9.214], [1.472, 6.484, 6.114], [7.429, 4.386, 5.25], [0.962, 9.878, 2.721], [2.453, 0.646, 4.302], [7.713, 10.685, 6.99], [10.201, 7.502, 7.313], [2.508, 10.222, 0.493], [9.987, 10.489, 7.998], [3.078, 2.249, 9.666], [3.089, 9.592, 6.28], [7.854, 0.734, 9.49], [5.079, 7.352, 1.65], [3.604, 5.047, 5.375], [3.476, 9.1, 8.928], [1.527, 0.176, 8.698], [8.268, 8.355, 8.923], [0.389, 3.822, 0.599], [10.434, 2.216, 9.039], [6.899, 5.984, 7.242], [10.524, 7.087, 0.553], [8.263, 3.352, 7.991], [2.293, 7.364, 0.573], [8.413, 5.925, 10.002], [9.422, 1.823, 5.944], [10.381, 7.569, 4.763], [5.898, 8.381, 9.764], [6.137, 2.905, 9.706], [10.619, 10.608, 10.646]], "Si": [[8.74, 10.206, 2.797], [2.242, 10.885, 5.828], [4.491, 8.051, 3.02], [10.748, 6.618, 6.052], [6.519, 1.45, 10.202], [5.821, 1.852, 4.882], [0.225, 10.233, 9.134], [3.961, 8.802, 7.405]], "Sn": [[6.882, 6.79, 9.028], [3.051, 5.541, 7.245], [2.602, 0.022, 2.351], [8.877, 1.355, 7.779], [0.553, 3.648, 2.604], [6.543, 3.975, 7.128], [10.008, 7.233, 9.404], [6.848, 9.866, 8.654], [7.813, 2.646, 2.05], [9.367, 3.593, 5.119]]}}, "run_times": ["melt and quench on the learned potential PET-MAD-S 1.6 (with VASP's single points, to correct its pressure), 6 runs (99 to 102 atoms): 2,557 to 6,129 s each on 16 vCPUs (AMD EPYC, Intel Xeon).", "r²SCAN+rVV10 relaxation in VASP, 6 runs (99 to 102 atoms): 573 to 2,435 s each on 16 vCPUs (AMD EPYC, Intel Xeon).", "r²SCAN response to a field in VASP, 4 runs (99 to 102 atoms): 1,406 to 2,989 s each on 16 vCPUs (AMD EPYC, Intel Xeon).", "r²SCAN+rVV10 force constants in VASP, 4 runs (99 to 102 atoms): 749 to 1,286 s each on 16 vCPUs (AMD EPYC, Intel Xeon).", "r²SCAN+rVV10 elastic constants in VASP, 6 runs (99 to 102 atoms): 1,058 to 4,097 s each on 16 vCPUs (AMD EPYC, Intel Xeon).", "HSE06 levels in VASP, 4 runs (99 to 102 atoms): 278 to 506 s each on 16 vCPUs (AMD EPYC).", "r²SCAN optical spectrum in VASP, 4 runs (99 to 102 atoms): 1,677 to 2,921 s each on 16 vCPUs (AMD EPYC)."]}